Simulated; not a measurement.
{"formula": "Y2NiIn8", "space_group": "P4/mmm", "property": "Bader charges", "method": {"name": "r²SCAN, with Bader's analysis of the density", "program": "our DFT code", "known_error": "In our tests on over 100 crystals, our DFT code's and VASP's mean charges of an element differed by 0.01 e in the median, and by about 0.3 e at most, in perchlorates, where our DFT code's match a calculation with all the electrons."}, "notes": ["Sites are numbered by element in the order of the structure's list, and are given only where an element's atoms differ by 0.05 e or more.", "A Bader charge is not an oxidation state: in a salt it's usually smaller, and in an alloy it also counts how the atoms share the space.", "Our own script averages the atoms' charges, and gives any maximum of the density on a bond between two like atoms of a non-metal or metalloid to those atoms.", "Electrons between the atoms, as in an electride, count as an atom's unless the density has a maximum there."], "structure": {"cell": {"a": 4.591, "c": 12.023}, "sites": [["Y", "2g", 0, 0, 0.3084], ["Ni", "1a", 0, 0, 0], ["In", "2e", 0, 0.5, 0.5], ["In", "2h", 0.5, 0.5, 0.306], ["In", "4i", 0, 0.5, 0.1207]], "relaxed_in": "r²SCAN", "starting_structure": "a calculated one from the Open Quantum Materials Database"}, "values": {"mean_charges_e": {"Y": 1.46, "Ni": -0.51, "In": -0.3}, "charges_of_unlike_sites_e": {"In1": -0.48, "In2": -0.5, "In3": -0.12}, "mean_basin_volumes_Å3": {"Y": 16.9, "Ni": 16.0, "In": 25.4}}, "ground_state": {"method": "r²SCAN", "program": "our DFT code", "energy_above_hull_meV_per_atom": 0, "magnetic_order": "none"}, "run_times": {"this_property": ["Our DFT code, r²SCAN single point with Bader charges (11 atoms, 384 k-points): 31 s on 4 vCPUs (AMD EPYC)."]}}